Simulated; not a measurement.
{"formula": "Cs4PbNp3O12", "space_group": "Im-3m", "property": "Mössbauer parameters", "of": {"nucleus": "237Np"}, "method": {"name": "r²SCAN", "program": "dft", "known_error": "In our tests its isomer shifts missed 6 measured ones by 6 mm/s on average, of a range of 92."}, "notes": ["The parameters are for atoms at rest. They are calculated with harder PAW data than usual. Velocities are for the γ ray of 59.54 keV. They are calculated without the U, on the structure and in the magnetic order that r²SCAN+U gave. The coupling is eQVzz, for the ground level's tabulated quadrupole moment Q of +3886 mb (Stone, IAEA, INDC(NDS)-0833, 2021).", "The isomer shift is against NpAl₂, from the density at the nucleus by a straight line that is fitted to the measured shifts of 6 sites. So few sites, of which only one is in a metal, make the known error itself unsure. The one of Np(VI) was missed by 16 mm/s when it was left out of the fit. We haven't compared this nucleus's calculated couplings with measured ones.", "Spin–orbit coupling is left out, which can move the gradients at and beside Pb and Np. In our tests it moved some heavy elements' by next to nothing, and Bi's in Bi₂Se₃ by over half.", "The gradients are those of the magnetic state, whose order, uneven filling of the orbitals or slight distortion can give a site a gradient or an asymmetry that the structure's symmetry forbids.", "The remaining notes are on the crystal's structure and ground state.", "The ground state's moments on neptunium are the spins alone, without the orbital moments that spin–orbit coupling brings. The real moments on neptunium, and their order, may be quite different, or they may vanish.", "With spin–orbit coupling a gap in r²SCAN+U is usually too narrow, so it needn't be nearer the real one than the gap without.", "r²SCAN+U can choose the wrong magnetic order, or give one to a crystal that really has none."], "caution": "The crystal's structure or ground state is in some doubt; see the notes after the results.", "values": {"sites": {"Np": {"isomer_shift_mm_per_s": -55, "quadrupole_coupling_mm_per_s": null}}}, "structure": {"cell": {"a": 8.865}, "sites": [["Cs", "8c", 0.25, 0.25, 0.25], ["Pb", "2a", 0, 0, 0], ["Np", "6b", 0, 0.5, 0.5], ["O", "12d", 0.25, 0, 0.5], ["O", "12e", 0.285, 0, 0]], "relaxed_in": "r²SCAN+U (U = 1 eV on Np)", "starting_structure": "a calculated one from the Alexandria database"}, "ground_state": {"method": "r²SCAN+U", "program": "dft", "energy_above_hull_meV_per_atom": 24, "magnetic_order": "antiferromagnetic"}, "notes_on_the_results": {"notes": ["At Np the calculation gives a quadrupole coupling eQVzz of +77.80 mm/s, from Vzz = +39.8 along ⟨100⟩ (towards a neighbouring O) and η = 0, with Vzz in 10²¹ V/m².", "No quadrupole coupling is given as a value, since the f shell may be partly filled, and this calculation can't be relied on for which of its orbitals are filled.", "No hyperfine field is given, since at Np it usually comes mostly from the 5f electrons' orbital moment, which needs spin–orbit coupling.", "The remaining notes are on the crystal's structure and ground state.", "The electrons with a U may settle in several states, and this is the lowest that a search found in this cell.", "The ground state's band edges weren't searched for again with spin–orbit coupling, so its gap with that may be too wide."]}, "run_times": {"this_property": ["r²SCAN single point, 2 runs (40 atoms, spin-polarised): 38 s (3×3×3 k-mesh) and 1.8 min (54 k-points) on 16 vCPUs (Intel Xeon).", "r²SCAN single point with electric field gradients (40 atoms, 54 k-points, spin-polarised, 800 eV cutoff): 1.7 min on 16 vCPUs (Intel Xeon).", "Together these used 67 vCPU-minutes."]}}